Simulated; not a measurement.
{"material": "CuPd(110) on Ta-ended TaN(0001) (tungsten carbide structure)", "family": "metal films on conducting carbides and nitrides", "design": {"metal": "CuPd(110)", "substrate": "theta-TaN(0001):Ta"}, "interface": "CuPd(110) on Ta-ended TaN(0001) (tungsten carbide structure)", "metal_structure": "caesium chloride", "model": "A clean film on a clean face, at 0 K. It is strained to a common cell with at least six of its atoms to a layer, and never to a smaller one or a multiple of that, even where the two lattices match, so it usually meets the face at many different sites. The work of adhesion is the work to part them, or twice the metal's surface energy if that is less. The contact angle follows from it by the Young–Dupré equation.", "method": "r²SCAN+rVV10 with PAW at 450 eV, in the DFT code. The learned potential PET-MAD searched for the face's reconstruction and the film's placing, and DFT relaxed the lowest that it found, with the ceramic's lower half held and the film's outer layers rigid. There is no dipole correction. Each material's crystal and surface energy, and an insulator's band edges, were calculated once beforehand, and aren't among this design's timed runs.", "check_against_measurements": {"summary": "The work of adhesion was compared with published wetting, mostly read at second hand (Samsonov 1980, Xiao 1996, Nicholas 1998, Frage 2002, and others). Nearly all is of liquid drops, whose works were divided by 0.78, the median ratio of the liquids' measured tensions to the calculated surface energies. Only six pairs on these crystals were scored, too few for a verdict. Changes between Ag, Cu, Co and Ni on TiN were 0.89 J/m² off, against 1.68 for predicting none. The one change of substrate was 2.7 J/m² off, against a single doubtful angle for Co on ZrN, so the least change is supported only for a change of metal. On TiN and TiC, Ag, Cu, Co and Sn came out 0.5 to 1.2 J/m² too high. Pairs that reacted in the laboratory or were disputed were left out, though some are allowed here, such as Co on TiC. The angle was not scored, and the height is unchecked. Those six are all on the rock salt structure. Two that were found later, Cu on Mo₂C and Ag on Ti₂SnC, were missed by 0.1 and 0.2 J/m². The second was calculated to wet fully, so its value is just twice silver's surface energy. The other structures are unchecked, as are films of Sb, Bi and compounds.", "properties": {"work of adhesion": {"bar": "missed, with an error in a change of 1.30 J/m² where at most 0.45 was allowed, on 4 independent changes where 8 were needed", "least_change_taken_as_resolved": "1.5 J/m²"}}}, "warnings": ["This face's ending names its highest atoms, or an ionic crystal's highest cation, which needn't make up its whole outer plane.", "The film is perfectly ordered, and none of its elements is let gather at a face. Its contact angle is only formal."], "work_of_adhesion_J_per_m2": 3.9, "work_to_part_J_per_m2": 5.04, "work_to_part_before_sides_relax_J_per_m2": 5.23, "work_to_part_by_PET_MAD_J_per_m2": 5.06, "given_back_as_sides_relax_J_per_m2": {"film": 0.17, "ceramic": 0.02}, "contact_angle_degrees": 0, "metal_surface_energy_J_per_m2": 1.95, "ceramic_surface_energy_mean_of_both_faces_J_per_m2": 4.51, "first_layer_above_highest_ceramic_atom_angstrom": 2.24, "first_layer_to_nearest_ceramic_atom": {"Cu–Ta": {"least_angstrom": 2.52, "mean_angstrom": 2.61, "film_atoms": 6, "film_atoms_near_the_least": 6, "near_means_within_angstrom": 0.35}, "Cu–N": {"least_angstrom": 3.69, "mean_angstrom": 3.86, "film_atoms": 6, "film_atoms_near_the_least": 5, "near_means_within_angstrom": 0.35}, "Pd–Ta": {"least_angstrom": 2.49, "mean_angstrom": 2.56, "film_atoms": 6, "film_atoms_near_the_least": 6, "near_means_within_angstrom": 0.35}, "Pd–N": {"least_angstrom": 3.67, "mean_angstrom": 3.77, "film_atoms": 6, "film_atoms_near_the_least": 6, "near_means_within_angstrom": 0.35}}, "in_the_top_angstrom_of_a_cell_of_the_bare_face": "1 Ta", "area_angstrom2": 74.3, "film_principal_strains": [0.0082, -0.0122], "angle_as_laid_between_film_shortest_in_plane_bond_and_face_shortest_repeat_degrees": 19.1, "k_mesh": [5, 2, 1], "crystals": ["TaN is indexed in P-6m2, with a = 2.930 Å, c = 2.880 Å, as DFT relaxed it. It started from the Crystallography Open Database's entry 1538016, which PET-MAD relaxed first.", "CuPd is indexed in Pm-3m, with a = 2.966 Å, as DFT relaxed it. It started from the Crystallography Open Database's entry 9008813, which PET-MAD relaxed first."], "structure_relaxed_by_PET_MAD": {"cell_angstrom": [[4.395, -2.537, 0.0], [7.325, 12.686, 0.0], [0.0, 0.0, 26.559]], "elements": ["Ta", "Ta", "Ta", "Ta", "Ta", "Ta", "Ta", "Ta", "Ta", "Ta", "N", "N", "N", "N", "N", "N", "N", "N", "N", "N", "Ta", "Ta", "Ta", "Ta", "Ta", "Ta", "Ta", "Ta", "Ta", "Ta", "N", "N", "N", "N", "N", "N", "N", "N", "N", "N", "Ta", "Ta", "Ta", "Ta", "Ta", "Ta", "Ta", "Ta", "Ta", "Ta", "N", "N", "N", "N", "N", "N", "N", "N", "N", "N", "Pd", "Pd", "Pd", "Pd", "Pd", "Pd", "Cu", "Cu", "Cu", "Cu", "Cu", "Cu", "Pd", "Pd", "Pd", "Pd", "Pd", "Pd", "Cu", "Cu", "Cu", "Cu", "Cu", "Cu", "Pd", "Pd", "Pd", "Pd", "Pd", "Pd", "Cu", "Cu", "Cu", "Cu", "Cu", "Cu", "Pd", "Pd", "Pd", "Pd", "Pd", "Pd", "Cu", "Cu", "Cu", "Cu", "Cu", "Cu"], "positions_angstrom": [[5.853, 10.143, 12.378], [8.778, 10.169, 12.42], [4.4, 7.629, 12.39], [7.333, 7.595, 12.377], [2.981, 5.06, 12.404], [5.84, 5.051, 12.372], [1.465, 2.51, 12.381], [4.431, 2.498, 12.408], [-0.037, 0.019, 12.364], [2.925, 0.041, 12.399], [7.324, 5.914, 10.922], [5.862, 8.456, 10.923], [5.869, 3.375, 10.925], [4.404, 5.926, 10.921], [4.397, 0.847, 10.919], [2.94, 3.369, 10.934], [10.241, 11.011, 10.93], [1.455, 0.844, 10.916], [8.784, 8.461, 10.931], [7.312, 11.005, 10.924], [5.858, 10.151, 9.489], [8.786, 10.154, 9.496], [4.396, 7.612, 9.491], [7.324, 7.612, 9.49], [2.933, 5.072, 9.494], [5.862, 5.072, 9.488], [1.466, 2.539, 9.49], [4.399, 2.538, 9.495], [-0.005, 0.004, 9.487], [2.928, 0.003, 9.491], [7.325, 5.92, 8.089], [5.86, 8.458, 8.089], [5.86, 3.383, 8.089], [4.395, 5.92, 8.089], [4.395, 0.846, 8.089], [2.93, 3.383, 8.089], [2.93, -1.692, 8.089], [1.465, 0.846, 8.089], [8.79, 8.458, 8.089], [7.325, 10.995, 8.089], [5.86, 10.149, 6.539], [8.79, 10.149, 6.539], [4.395, 7.612, 6.539], [7.325, 7.612, 6.539], [2.93, 5.074, 6.539], [5.86, 5.074, 6.539], [1.465, 2.537, 6.539], [4.395, 2.537, 6.539], [0.0, -0.0, 6.539], [2.93, -0.0, 6.539], [7.326, 5.921, 5.5], [5.861, 8.458, 5.5], [5.861, 3.384, 5.5], [4.396, 5.921, 5.5], [4.396, 0.846, 5.5], [2.931, 3.384, 5.5], [2.931, -1.691, 5.5], [1.466, 0.846, 5.5], [8.79, 8.458, 5.5], [7.326, 10.995, 5.5], [7.006, 5.481, 14.616], [13.988, 15.212, 14.813], [6.337, 8.36, 14.655], [10.534, 11.4, 14.631], [10.998, 8.74, 14.612], [10.098, 15.02, 14.666], [8.744, 7.34, 14.653], [8.984, 3.883, 14.643], [8.593, 9.791, 14.89], [12.071, 13.457, 14.629], [12.962, 10.483, 14.626], [12.008, 16.688, 14.65], [8.738, 5.611, 16.8], [4.414, 5.197, 16.888], [8.377, 8.469, 16.946], [12.315, 11.906, 16.794], [8.276, 11.542, 16.832], [12.051, 14.973, 16.832], [6.455, 6.784, 16.805], [6.67, 4.045, 16.831], [10.665, 7.341, 16.811], [10.177, 13.248, 16.713], [10.386, 10.136, 16.857], [14.204, 13.64, 16.894], [6.584, 5.383, 18.962], [14.153, 15.11, 18.962], [6.34, 8.343, 18.962], [10.246, 11.726, 18.962], [10.491, 8.766, 18.962], [10.002, 14.687, 18.962], [8.537, 7.075, 18.962], [8.782, 4.114, 18.962], [8.293, 10.035, 18.962], [12.2, 13.418, 18.962], [12.444, 10.458, 18.962], [11.956, 16.378, 18.962], [8.66, 5.595, 21.059], [4.509, 5.172, 21.059], [8.415, 8.555, 21.059], [12.322, 11.938, 21.059], [8.171, 11.515, 21.059], [12.078, 14.898, 21.059], [6.462, 6.863, 21.059], [6.706, 3.903, 21.059], [10.613, 7.286, 21.059], [10.124, 13.206, 21.059], [10.369, 10.246, 21.059], [14.275, 13.629, 21.059]]}, "structure_relaxed_by_DFT": {"cell_angstrom": [[4.395, -2.537, 0.0], [7.325, 12.686, 0.0], [0.0, 0.0, 26.559]], "elements": ["Ta", "Ta", "Ta", "Ta", "Ta", "Ta", "Ta", "Ta", "Ta", "Ta", "N", "N", "N", "N", "N", "N", "N", "N", "N", "N", "Ta", "Ta", "Ta", "Ta", "Ta", "Ta", "Ta", "Ta", "Ta", "Ta", "N", "N", "N", "N", "N", "N", "N", "N", "N", "N", "Ta", "Ta", "Ta", "Ta", "Ta", "Ta", "Ta", "Ta", "Ta", "Ta", "N", "N", "N", "N", "N", "N", "N", "N", "N", "N", "Pd", "Pd", "Pd", "Pd", "Pd", "Pd", "Cu", "Cu", "Cu", "Cu", "Cu", "Cu", "Pd", "Pd", "Pd", "Pd", "Pd", "Pd", "Cu", "Cu", "Cu", "Cu", "Cu", "Cu", "Pd", "Pd", "Pd", "Pd", "Pd", "Pd", "Cu", "Cu", "Cu", "Cu", "Cu", "Cu", "Pd", "Pd", "Pd", "Pd", "Pd", "Pd", "Cu", "Cu", "Cu", "Cu", "Cu", "Cu"], "positions_angstrom": [[5.848, 10.137, 12.35], [8.779, 10.166, 12.395], [4.401, 7.63, 12.379], [7.335, 7.595, 12.365], [2.979, 5.07, 12.378], [5.837, 5.066, 12.359], [1.458, 2.513, 12.364], [4.426, 2.5, 12.392], [-0.028, 0.019, 12.35], [2.93, 0.047, 12.376], [7.322, 5.915, 10.916], [5.868, 8.455, 10.913], [5.873, 3.373, 10.924], [4.404, 5.929, 10.907], [4.397, 0.85, 10.911], [2.941, 3.374, 10.933], [10.244, 11.013, 10.923], [1.458, 0.848, 10.904], [8.789, 8.46, 10.918], [7.315, 10.999, 10.92], [5.859, 10.151, 9.485], [8.786, 10.153, 9.495], [4.396, 7.612, 9.488], [7.326, 7.612, 9.487], [2.934, 5.073, 9.492], [5.862, 5.072, 9.486], [1.465, 2.538, 9.488], [4.399, 2.538, 9.494], [-0.004, 0.003, 9.485], [2.927, 0.002, 9.488], [7.325, 5.92, 8.089], [5.86, 8.458, 8.089], [5.86, 3.383, 8.089], [4.395, 5.92, 8.089], [4.395, 0.846, 8.089], [2.93, 3.383, 8.089], [2.93, -1.692, 8.089], [1.465, 0.846, 8.089], [8.79, 8.458, 8.089], [7.325, 10.995, 8.089], [5.86, 10.149, 6.539], [8.79, 10.149, 6.539], [4.395, 7.612, 6.539], [7.325, 7.612, 6.539], [2.93, 5.074, 6.539], [5.86, 5.074, 6.539], [1.465, 2.537, 6.539], [4.395, 2.537, 6.539], [0.0, -0.0, 6.539], [2.93, -0.0, 6.539], [7.326, 5.921, 5.5], [5.861, 8.458, 5.5], [5.861, 3.384, 5.5], [4.396, 5.921, 5.5], [4.396, 0.846, 5.5], [2.931, 3.384, 5.5], [2.931, -1.691, 5.5], [1.466, 0.846, 5.5], [8.79, 8.458, 5.5], [7.326, 10.995, 5.5], [6.97, 5.526, 14.572], [13.929, 15.219, 14.746], [6.319, 8.331, 14.616], [10.493, 11.355, 14.566], [11.053, 8.678, 14.555], [10.058, 15.044, 14.622], [8.756, 7.322, 14.626], [8.913, 3.879, 14.618], [8.616, 9.73, 14.873], [11.998, 13.442, 14.594], [12.948, 10.509, 14.601], [11.964, 16.697, 14.602], [8.72, 5.604, 16.736], [4.384, 5.192, 16.82], [8.346, 8.454, 16.891], [12.301, 11.905, 16.722], [8.302, 11.518, 16.763], [12.017, 14.975, 16.762], [6.429, 6.782, 16.772], [6.645, 4.046, 16.769], [10.646, 7.342, 16.772], [10.163, 13.242, 16.654], [10.404, 10.099, 16.794], [14.17, 13.655, 16.836], [6.583, 5.379, 18.881], [14.151, 15.106, 18.881], [6.338, 8.34, 18.881], [10.245, 11.723, 18.881], [10.489, 8.762, 18.881], [10.001, 14.683, 18.881], [8.536, 7.071, 18.881], [8.78, 4.111, 18.881], [8.292, 10.031, 18.881], [12.198, 13.414, 18.881], [12.442, 10.454, 18.881], [11.954, 16.374, 18.881], [8.658, 5.591, 20.978], [4.507, 5.168, 20.978], [8.414, 8.551, 20.978], [12.32, 11.934, 20.978], [8.17, 11.511, 20.978], [12.076, 14.894, 20.978], [6.461, 6.86, 20.978], [6.705, 3.899, 20.978], [10.611, 7.282, 20.978], [10.123, 13.203, 20.978], [10.367, 10.242, 20.978], [14.273, 13.626, 20.978]]}, "work_of_adhesion_is_capped": "The calculated work to part is larger than the metal's own work of cohesion, so the work of adhesion is the latter. The work to part is the interface's, and a margin of under about 0.1 J/m² doesn't settle which would break first.", "run_times": ["search of a film's placings with PET-MAD (108 atoms): 73 s on 16 vCPUs (AMD EPYC).", "r²SCAN+rVV10 relaxation of a slab, 5 runs (48 to 108 atoms): 61 to 337 s each on 16 vCPUs (AMD EPYC, Intel Xeon)."]}